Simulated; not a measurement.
{"formula": "Sr6YSc(BO3)6", "space_group": "R-3", "property": "quasiparticle band gap", "method": {"name": "G₀W₀ from r²SCAN, without phonons or spin–orbit coupling, but for the values that name the coupling", "program": "dft", "known_error": "In our tests on 11 crystals to which it gave over 7 eV, G₀W₀ from r²SCAN missed the measured band gap by 0.45 eV on average and by up to 0.9, and was too wide in all five oxides and too narrow in three of four fluorides."}, "notes": ["For the gap with spin–orbit coupling, each band edge is moved as the coupling moves it in r²SCAN.", "Excitons absorb light below this gap: by some tens of meV in a covalent semiconductor, by up to several tenths of an eV in an oxide, and by 1 to 4 eV where molecular ions or separate groups, such as NO₂⁻ or VO₄³⁻, hold them.", "The DFT code gives the quasiparticle levels, and our own scripts extrapolate them in plane waves and k-points and interpolate them onto a denser mesh of k-points.", "Coordinates of k are in the reciprocal axes of the conventional cell."], "caution": "Some of these results are doubtful; see the notes after them.", "values": {"band_gap_eV": 8.06, "gap_type": "indirect, but nearly direct", "valence_top_at": "zone-boundary point k = (0, 1, 0.5)", "conduction_bottom_at": "Γ", "least_direct_gap_eV": 8.1, "least_direct_gap_at": "Γ", "numerical_error_eV": 0.08, "quasiparticle_weight_at_valence_top": 0.79, "quasiparticle_weight_at_conduction_bottom": 0.81, "gap_between_the_same_states_in_r²SCAN_eV": 5.27, "gap_between_the_same_states_with_bare_exchange_eV": 17.3, "band_gap_with_spin_orbit_eV": 8.05, "least_direct_gap_with_spin_orbit_eV": 8.1}, "structure": {"cell": {"a": 12.253, "c": 9.268}, "sites": [["Sr", "18f", 0.0428, 0.4697, 0.3093], ["Y", "3a", 0, 0, 0], ["Sc", "3b", 0, 0, 0.5], ["B", "18f", 0.0574, 0.1968, 0.2385], ["O", "18f", 0.0022, 0.2626, 0.1901], ["O", "18f", 0.0381, 0.8739, 0.147], ["O", "18f", 0.0499, 0.1641, 0.3829]], "relaxed_in": "r²SCAN", "starting_structure": "a measured one from the Crystallography Open Database"}, "ground_state": {"method": "r²SCAN", "program": "dft", "energy_above_hull_meV_per_atom": 0, "band_gap_eV": 5.25, "magnetic_order": "none"}, "notes_on_the_results": {"notes": ["Those differ slightly, which adds to the error of any difference between the runs, and can by itself fail a check.", "Other k-points, in another valley or along a flat band, lie so near an edge in energy that whether the gap is direct is too close to tell. Taken at face value, the valence band is about as high at a point near k = (0.67, −0.56, 0.17) as at the zone-boundary point k = (0, 1, 0.5).", "In r²SCAN the valence-band top is at a point near k = (0.67, −0.56, 0.17), where G₀W₀'s band is too near its own top to tell which is higher.", "On 16 k-points, with the screening and the empty bands cut off at 100 eV, G₀W₀'s gap is an unconverged 7.71 eV. Extrapolating the mesh, from 8 and 16 points, changes that by −0.01 eV. Extrapolating the basis, by runs with harder PAW files and cutoffs of up to 260 eV on a coarser mesh, and by a remainder that is fitted to higher cutoffs in small cells, changes it by +0.36 eV. The numerical error is about ±0.08 eV, mostly from the basis.", "Leaving out phonons usually makes so wide a gap wider than the real one, but G₀W₀ itself can fall short here, and the two errors then partly cancel: against measured gaps with the phonons' narrowing removed, G₀W₀ from r²SCAN was 0.3 eV too narrow in MgO and 0.9 in LiF.", "Spin–orbit coupling changes r²SCAN's gap by under 0.02 eV."]}, "run_times": {"this_property": ["G₀W₀@r²SCAN quasiparticle energies with their ground state, 2 runs (32 atoms, 1,016 bands, 100 eV screening cutoff): 16 s (2×2×2 k-mesh) and 29 s (16 k-points) on 16 vCPUs (AMD EPYC).", "G₀W₀@r²SCAN quasiparticle energies with their ground state (32 atoms, 1 k-point, 1,016 bands, 100 eV screening cutoff): 12 s on 4 vCPUs (AMD EPYC).", "G₀W₀@r²SCAN quasiparticle energies with their ground state (32 atoms, 1 k-point, 1,085 bands, 105 eV screening cutoff): 4.3 min on 4 vCPUs (AMD EPYC).", "G₀W₀@r²SCAN quasiparticle energies with their ground state, 2 runs (32 atoms, 1 k-point): 1.7 min (2,037 bands, 165 eV screening cutoff) and 13 min (3,928 bands, 260 eV screening cutoff) on 16 vCPUs (AMD EPYC).", "r²SCAN single point with band energies, 2 runs (32 atoms, 3×3×3 k-mesh, bands at 2 k-points): 10 to 13 s each on 4 vCPUs (Intel Xeon 6975P-C).", "r²SCAN+SOC single point with band energies (32 atoms, 3×3×3 k-mesh, with a search for the band edges over many further k-points): 21 s on 16 vCPUs (AMD EPYC).", "Together these used 4.6 vCPU-hours."]}}